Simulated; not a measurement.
{"formula": "MgPd2Si2", "space_group": "Fmmm", "property": "orbital make-up of the electronic states", "method": {"name": "r²SCAN, with Löwdin's projections of the states", "program": "our DFT code", "known_error": "In our tests on 61 crystals, our DFT code and VASP agreed within 0.05 eV on a centre and 1 point on a share nine times in ten, but another choice of orbitals often changes a share by 10 to 60% of itself, and typically moves a centre by 0.1 eV, or by 0.3 for an early metal's d and 0.7 for a metal's p."}, "notes": ["Our DFT code projects the states on free atoms' orbitals, made orthogonal by Löwdin's method, and our own script averages over energy, so counts and shares are approximate.", "A shell's centre is the mean energy of the middle 80% of its filled states, over all its element's atoms, and its marks are the means around their 10% and 90% points. Its count includes its share of the bonds, so a formally empty shell has one too.", "Energies are from the Fermi level, and states are counted down to −12 eV, or −17 for Si 3p. A shell may have gaps between its marks, so its centre is a mean and needn't be a level. Weight in a distant band can pull a mark far out, and the centre too.", "Densities of states are of both spins, and are converged to about 5%, except beside narrow peaks and in dips. Those at the Fermi level are averaged over about 0.1 eV, so beside a steep edge they take in its tail.", "The rest of the states lies in shells that aren't named, such as most elements' outer s, or in no orbital, as between the atoms. Most metals' empty p shells aren't projected on, so their neighbours' counts and shares take in part of that weight."], "structure": {"cell": {"a": 5.63, "b": 5.983, "c": 9.698}, "sites": [["Mg", "4a", 0, 0, 0], ["Pd", "8f", 0.25, 0.25, 0.25], ["Si", "8i", 0, 0, 0.3834]], "relaxed_in": "r²SCAN", "starting_structure": "a calculated one from the Alexandria database"}, "values": {"filled_shells": {"Pd 4d": {"electrons_per_atom": 9.3, "centre_eV": -4.32, "lower_mark_eV": -6.2, "upper_mark_eV": -2.4}, "Si 3p": {"electrons_per_atom": 3.1, "centre_eV": -4.12, "lower_mark_eV": -7.3, "upper_mark_eV": -0.8}}, "states_at_the_fermi_level_per_eV_per_atom": 0.34, "mean_states_per_eV_per_atom_in_ranges_from_the_fermi_level": {"−1.5 to 0 eV": 0.38, "−0.3 to 0 eV": 0.34, "0 to 0.3 eV": 0.38, "0 to 1.5 eV": 0.32}, "shares_at_the_fermi_level_percent": {"Si 3p": 50, "Pd 4d": 24, "the rest": 26}, "states_at_the_fermi_level_per_eV_per_atom_of_its_element": {"Pd 4d": 0.21, "Si 3p": 0.43}}, "ground_state": {"method": "r²SCAN", "program": "our DFT code", "energy_above_hull_meV_per_atom": 67, "magnetic_order": "none"}, "notes_on_the_results": {"notes": ["Within 1.5 eV of the Fermi level the density of states, per eV and atom and averaged over about 0.1 eV, is highest (0.45) at −1.40 eV. Within 1.5 eV of the Fermi level it is lowest (0.24) at the upper end of that range."]}, "run_times": {"this_property": ["Our DFT code, r²SCAN single point with density of states (5 atoms, 10×10×10 k-mesh, 17×17×17 k-mesh for the density of states): 12 s on 16 vCPUs (AMD EPYC)."]}}